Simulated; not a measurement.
{"step": "Ir(C2H4)2(acac)* → Ir(C2H4)(acac)* + C2H4*", "abbreviations": {"acac": "acetylacetonate, C5H7O2"}, "face": "Ir(211)", "about": "Part of a network of reactions for the thermal atomic layer deposition of Ir on itself. The slab was cut from the crystal at rev-vdW-DF2's lattice (a = 3.859 Å), and is 8.5 Å thick, with its lowest 50% of atoms held. It has (111) terraces three atoms wide, between (100) steps. In rev-vdW-DF2's tests of this slab with Cl, CO and an adatom, a finer k-mesh than the energies' moved an energy of adsorption by up to 0.008 eV (0.4%), a wider cell (where the site was the same) by 0.009 eV (0.5%), and more held layers by 0.02 eV (1.2%), where the percentages are of those energies' mean size.", "method": "Plane-wave PAW DFT in our DFT code. rev-vdW-DF2 made the structures and vibrations, from starts that learned potentials proposed, and r²SCAN+rVV10, optB88-vdW and RPBE are single points on those structures. optB88-vdW is close kin to rev-vdW-DF2, so their agreement shows little, and RPBE has no dispersion, so it binds large fragments too weakly. A star marks what is adsorbed. Each fragment is alone in its cell on a clean face, where a film that grows is crowded and rough. Energies are electronic, with no zero-point energy unless they say so. The slab is Ir120, with its lowest 60 atoms held, in a cell of 1.82 nm² by 27.5 Å, with a dipole correction. Its k-mesh is 2×2 shifted for structures and 2×2 shifted for energies, which are extrapolated from a Gaussian smearing of 0.2 eV. Each energy had a search for lower electronic states. rev-vdW-DF2's also tested for a magnet, and the other methods have spin only where it found one. Wavenumbers are with the slab held still, so by the reduced mass the stretch of a bond to one of its atoms is too low, by up to about half where that atom is much the lighter. Reactants and products are each at their lowest found, and apart, from runs that aren't among those timed here. For a metal complex that any cycle doses, a whole silane, H2, O2, O3 and N2O, that is only among the forms in which it lands from the gas. Free molecules and solids were relaxed in rev-vdW-DF2 too, in cells and meshes of their own, and each method has one cutoff for them and the slab. Atoms count as bonded within 1.22 times the sum of their covalent radii plus 0.1 Å, and hollows of different stacking aren't told apart.", "search": "The learned potential PET-MAD began 32 scans, and refined the lowest, which it also tried at 24 other places. Another learned potential climbed from 32 copies of the lowest tops. DFT tried 2 of the lowest paths, and a lower one may exist. Moves between sites and conformers are taken to be faster than the step. One calculator jumped between all these structures, which is the likely cause of any warning on its trajectory's energy.", "known_errors": ["Against 15 barriers of small molecules on Ru, Rh, Ir and NiAl, derived from measurements (three are those of functionals that match molecular beams, one of them RPBE), the mean absolute error was 0.41 eV (46% of the mean size) in rev-vdW-DF2, 0.50 (55%) in r²SCAN+rVV10, 0.35 (39%) in optB88-vdW and 0.16 (18%) in RPBE. On average rev-vdW-DF2 put the 7 from the gas 0.56 eV (77%) too low, the 5 splittings on the surface 0.29 eV (31%) too low and the 3 recombinations 0.28 eV (22%) too high. In rev-vdW-DF2, 29 differences between them of over 0.2 eV (0.87 on average) were 58% off, and 86% had the right sign. So rev-vdW-DF2 missed our pass mark (0.2 eV and 25%, with differences under 50% off and 85% right in sign). RPBE met it. Trends between faces are barely tested. No measured case had a halogen, a precursor or a large ligand, or was on Mo or a silicide.", "In all 26 whole reactions that were checked against tabulated enthalpies (of metal halides, carbonyls and RuO₄), all four methods put the way from the gaseous precursor to the film too far uphill, by a mean 1.6 to 1.9 eV a molecule (47% to 57% of the mean size). Their spread doesn't show this error, and how it's shared among the steps is unknown.", "A random 162 steps were searched again on PET-MAD alone, about three times as hard and from another seed. In rev-vdW-DF2 its top was over 0.1 eV lower (about 14% of a typical barrier) in 24, and that much higher in 11. Only 10 of the lower ones were converged saddles that lead to the products, and those were at most 0.5 eV lower.", "As a test of the program alone, VASP made r²SCAN+rVV10 single points on the same structures for 1099 steps of smaller fragments without spin. Its barriers differed from our DFT code's by a mean 0.004 eV (0.6% of their mean size), and by at most 0.03."], "outcome": "The top is a saddle that was converged on DFT's forces, with a negative curvature along its mode. DFT relaxations from its two sides gave the structures before and after it. Those could stop at 0.05 eV/Å, so either may be a shelf and no true minimum. It's the highest point of a path of several stages, not all of which DFT followed. The reactants are still whole on both sides of this saddle, so it only changes how they're bound. A further search went on from there towards the products, and its top lies 0.62 eV lower in rev-vdW-DF2.", "top_above_the_reactants_eV": {"rev-vdW-DF2": 0.22, "r²SCAN+rVV10": 0.33, "optB88-vdW": 0.14, "RPBE": -0.04, "range": "0.37 eV, 203% of their mean size (0.19 eV without RPBE)"}, "top_above_the_free_molecule_eV": {"rev-vdW-DF2": -2.98, "r²SCAN+rVV10": -3.59, "optB88-vdW": -2.95, "RPBE": -0.5, "range": "3.09 eV, 123% of their mean size (0.64 eV without RPBE)", "signs": "agree"}, "reaction_energy_eV": {"rev-vdW-DF2": -2.37, "r²SCAN+rVV10": -2.45, "optB88-vdW": -2.33, "RPBE": -2.54, "range": "0.21 eV, 9% of their mean size (0.12 eV without RPBE)", "signs": "agree"}, "rates": {"about": "By transition-state theory, at kT/h over the highest in free energy of the top and the two sides, with no tunnelling, diffusion or count of equivalent paths. Where two fragments meet, a constant is per site, and is to be multiplied by both coverages. The adsorbate's atoms vibrate harmonically on a rigid slab, with imaginary modes and those under 50 cm⁻¹ raised to that, which understates the entropy of what is loosely bound.", "°C": [200, 300, 400], "forward": {"rev-vdW-DF2_zero_point_change_to_the_top_eV": 0.01, "rev-vdW-DF2_prefactor_over_the_top_at_300_°C_per_s": "3.2e+13", "log10_rate_constant_per_s": {"rev-vdW-DF2": [11.0, 11.5, 11.9], "r²SCAN+rVV10": [9.9, 10.5, 11.0], "optB88-vdW": [11.8, 12.2, 12.4], "RPBE": [13.0, 13.1, 13.1], "range": [3.1, 2.6, 2.1], "range_without_RPBE": [1.9, 1.7, 1.4]}}, "backward": {"rev-vdW-DF2_zero_point_change_to_the_top_eV": 0.08, "rev-vdW-DF2_prefactor_over_the_top_at_300_°C_per_s": "1.3e+12", "log10_rate_constant_per_s": {"rev-vdW-DF2": [-16.3, -11.3, -7.9], "r²SCAN+rVV10": [-18.3, -13.0, -9.3], "optB88-vdW": [-15.1, -10.3, -7.0], "RPBE": [-16.0, -11.2, -7.8], "range": [3.2, 2.7, 2.3], "range_without_RPBE": [3.2, 2.7, 2.3]}}, "from_the_gas": {"about": "Of an ideal gas that is trapped at every collision, and then either leaves or takes this step, on 15 sites a nm².", "collisions_per_site_and_s_at_10_Pa": [4300.0, 3900.0, 3600.0], "log10_chance_per_collision": {"rev-vdW-DF2": [0.0, 0.0, 0.0], "r²SCAN+rVV10": [0.0, 0.0, 0.0], "optB88-vdW": [0.0, 0.0, 0.0], "RPBE": [-2.0, -2.8, -3.4], "range": [2.0, 2.8, 3.4], "range_without_RPBE": [0.0, 0.0, 0.0]}}}, "in_rev-vdW-DF2": {"apart": {"Ir(C2H4)2(acac)*": "Ir to 2 Ir; C to 1 Ir (×3); H to 1 Ir; O to 1 Ir (×2)", "Ir(C2H4)(acac)*": "Ir to 5 Ir; C to 1 Ir (×3); O to 1 Ir", "C2H4*": "C to 1 Ir (×2)"}, "along_the_path": {"before": {"eV_against_the_top_on_the_structures_mesh": -0.21, "parting_Ir1–C11_Å": 2.09, "bonded": "Ir to 2 Ir; C to 1 Ir (×3); H to 1 Ir; O to 1 Ir"}, "top": {"eV_against_the_top_on_the_structures_mesh": 0.0, "parting_Ir1–C11_Å": 2.11, "bonded": "Ir to 3 Ir; C to 1 Ir (×3); O to 1 Ir"}, "after": {"eV_against_the_top_on_the_structures_mesh": -0.77, "parting_Ir1–C11_Å": 2.12, "bonded": "Ir to 3 Ir; C to 2 Ir; H to 1 Ir; C to 1 Ir (×2); O to 1 Ir"}}, "at_the_top": {"bonds_to_the_slab_Å": {"Ir1–Ir(s)": [2.65, 2.78, 3.01], "C2–Ir(s)": [2.23], "C18–Ir(s)": [2.21], "O19–Ir(s)": [2.05], "C20–Ir(s)": [2.2]}, "own_bonds_Å": {"Ir1–C2": 2.47, "Ir1–C5": 2.09, "C2–C5": 1.46, "Ir1–C8": 2.16, "Ir1–C11": 2.11, "C8–C11": 1.43, "C14–C18": 1.5, "C18–O19": 1.37, "C18–C20": 1.45, "C20–C22": 1.45, "C22–C23": 1.5, "Ir1–O27": 2.07, "C22–O27": 1.28}, "bader_charge_e": -0.0, "bader_charges_e": {"Ir1": 0.68, "C2": -0.18, "C5": -0.07, "C8": -0.09, "C11": -0.08, "C14": 0.04, "C18": 0.48, "O19": -0.98, "C20": -0.11, "C22": 0.77, "C23": 0.01, "O27": -1.06}, "work_function_eV": {"clean": 5.53, "with_it": 4.5}, "d_band_centre_of_the_bonded_atoms_when_clean_eV": -2.0, "largest_move_of_a_slab_atom_Å": 0.12, "wavenumbers_cm-1": "232i 34 54 59 91 94 104 107 129 132 142 158 171 210 217 227 253 295 318 325 343 390 397 419 493 508 513 543 583 620 643 778 796 803 830 835 884 891 897 941 963 968 987 996 1007 1008 1047 1093 1109 1170 1179 1186 1187 1235 1337 1349 1352 1371 1403 1410 1414 1416 1425 1434 1442 1466 2805 2917 2925 2992 2993 2994 2997 3023 3026 3030 3032 3051 3066 3079 3112", "structure_Å": "Ir1 0.00 0.00 2.10; C2 1.85 -1.62 2.27; H3 1.49 -2.61 2.59; H4 2.88 -1.65 1.84; C5 1.66 -0.55 3.24; H6 2.36 0.29 3.16; H7 1.44 -0.83 4.27; C8 -1.09 -0.86 3.76; H9 -1.75 -0.11 4.21; H10 -0.47 -1.40 4.48; C11 -1.45 -1.47 2.52; H12 -1.11 -2.49 2.29; H13 -2.40 -1.21 2.04; C14 2.21 4.05 2.57; H15 2.41 3.73 3.61; H16 1.95 5.12 2.57; H17 3.12 3.91 1.98; C18 1.09 3.23 2.01; O19 1.42 1.90 1.90; C20 -0.30 3.60 2.20; H21 -0.47 4.60 2.62; C22 -1.44 2.72 2.35; C23 -2.77 3.36 2.63; H24 -3.58 2.73 2.25; H25 -2.89 3.46 3.73; H26 -2.84 4.36 2.18; O27 -1.46 1.44 2.36; Ir(s) -1.00 -0.45 -0.70; Ir(s) 0.90 1.33 0.00; Ir(s) 1.34 -1.40 0.12; Ir(s) 0.25 3.97 0.10"}}, "notes": ["Whatever has over nine atoms other than H is in a wider cell than the rest. Each energy is taken against its own cell's clean slab.", "In RPBE the top lies below the reactants or the products, so the barrier is only the rise to the higher of those."], "doubts": ["Some of these results are doubtful; see the notes after them."], "notes_on_the_results": {"doubts": ["On PET-MAD the molecule broke as it landed in 16 of 112 tries, so it probably also has a faster way to split than this one."]}, "run_times": ["a search for a fragment's poses with the learned potential PET-MAD (147 atoms): 2,318 s on 16 vCPUs (AMD EPYC).", "a search for a step's saddles with the learned potential PET-MAD, 2 runs (147 atoms): 3,464 to 5,789 s each on 16 vCPUs (AMD EPYC, Intel Xeon).", "rev-vdW-DF2 search for a saddle and its ends in our DFT code, with the learned potential PET-MAD choosing the steps, 2 runs (147 atoms): 2,634 to 4,096 s each on 16 vCPUs (AMD EPYC).", "rev-vdW-DF2 relaxation of a slab in our DFT code (120 atoms): 117 s on 16 vCPUs (AMD EPYC).", "rev-vdW-DF2 single point on a slab in our DFT code, with a search for lower electronic states, 3 runs (120 to 147 atoms): 104 to 774 s each on 16 vCPUs (AMD EPYC, Intel Xeon).", "r²SCAN+rVV10 single point on a slab in our DFT code, with a search for lower electronic states, 2 runs (120 to 147 atoms): 311 to 411 s each on 16 vCPUs (AMD EPYC).", "optB88-vdW single point on a slab in our DFT code, with a search for lower electronic states, 2 runs (120 to 147 atoms): 120 to 124 s each on 16 vCPUs (AMD EPYC).", "RPBE single point on a slab in our DFT code, with a search for lower electronic states, 2 runs (120 to 147 atoms): 76 to 91 s each on 16 vCPUs (AMD EPYC).", "searches for saddles and their ends with a learned potential, and not DFT (147 atoms): 28 s on one shared H100.", "rev-vdW-DF2 force constants of an adsorbate by finite differences in our DFT code, 5 runs (147 atoms): 1,243 to 5,672 s each on 16 vCPUs (AMD EPYC, Intel Xeon)."]}